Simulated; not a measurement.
{"formula": "MnAu8In2", "space_group": "Immm", "property": "magnetic moments under pressure", "method": {"name": "r²SCAN, from cells of slightly less and more volume with the shape and atoms relaxed, at 0 K", "program": "dft", "known_error": "In our tests of r²SCAN on three strongly magnetic metals, the net moment's fall with pressure was within 12% of the measured one in two of them, but three times too small in YFe₂, and in 29 crystals whose d ln m/d ln V was 1 or more, another meta-GGA found no magnetic order in half, and typically differed by a factor of two in the rest."}, "notes": ["The values leave out spin–orbit coupling.", "The remaining notes are on the crystal's structure and ground state.", "r²SCAN can give a metal moments that are too large, or that the real one lacks, and can choose the wrong order."], "caution": "The crystal's structure or ground state is in some doubt; see the notes after the results.", "structure": {"cell": {"a": 4.022, "b": 8.47, "c": 12.135}, "sites": [["Mn", "2a", 0, 0, 0], ["Au", "4h", 0, 0.2647, 0.5], ["Au", "4j", 0.5, 0, 0.1729], ["Au", "8l", 0, 0.2521, 0.1626], ["In", "4i", 0, 0, 0.3576]], "relaxed_in": "r²SCAN", "starting_structure": "a calculated one from the Alexandria database"}, "values": {"log_moment_slope_with_log_volume": 0.18, "hydrostatic_bulk_modulus_GPa": 120}, "ground_state": {"method": "r²SCAN", "program": "dft", "energy_above_hull_meV_per_atom": 16, "magnetic_order": "ferromagnetic", "kind_of_order_is_decided_in_this_method": false}, "notes_on_the_results": {"notes": ["With 2% less and more volume (steps of 0.02 in ln V), and the shape and atoms relaxed, in the same magnetic order, the pressure changes by +2.54 and −2.24 GPa, which is a bulk modulus of 120 GPa. Each 1% of volume changes a by 0.45%, b by 0.24% and c by 0.32%.", "The integral of the spin density's size, which is 0.45 μB per atom, changes by −0.38% when squeezed and by +0.36% when stretched, so d ln m/d ln V is 0.18. The net moment changes by −0.018 and +0.016 μB per formula unit.", "The remaining notes are on the crystal's structure and ground state.", "The crystal's relaxation moved far from the starting structure.", "The magnetic order is undecided, since the lowest states are too close to rank with confidence."]}, "run_times": {"this_property": ["r²SCAN relaxation in a fixed cell, 8 runs (11 atoms, 384 k-points, spin-polarised): from 22 s (3 steps) to 56 s (4 steps) on 16 vCPUs, summing to 5.5 min."]}}